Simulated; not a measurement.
{"formula": "RuGa", "space_group": "Pm-3m", "property": "magnetic order and moments", "units": {"net spin moment": "μB per formula unit", "spin moment of Ru": "μB"}, "notes": ["An atom's calculated moment is the spin within a sphere whose radius is about 0.4 of its shortest bond. That isn't what is measured: in an ionic crystal it leaves out part of the ion's spin, a tenth in one test. So no difference from a measured moment is worked out.", "The measured volume is a single paper's, mostly at room temperature, and other papers' can differ from it by 1 or 2%.", "A ground state's magnetic order is among collinear orders.", "A ground state's net spin moment is of the spins alone.", "A ground state's spin moment of Ru is of the spin within an atomic sphere.", "A hybrid's magnetic order is among a few collinear orders from r²SCAN's search.", "The starting structure is a measured one from the Crystallography Open Database, with 2 atoms in the primitive cell.", "Each ground state has the lowest of a few collinear magnetic orders, which needn't be the real crystal's.", "A method without structure_from relaxed the crystal itself. Its time sums all of its runs on this crystal, with any search of magnetic orders. A method with structure_from starts from that ground state, whose runs its time leaves out, and so does one with relaxed_again_from, which then relaxes the crystal by its own method. Runs on elements and free atoms, which many crystals share, are mostly left out too. Machines differ, so like runs' times can differ severalfold. K-points are counted before symmetry."], "calculated": {"the local density approximation": [{"method": "LDA", "program": "our DFT code", "values": {"magnetic order": "none", "net spin moment": 0.0, "spin moment of Ru": 0.0}, "volume_above_measured_percent": -4.3, "vCPU_hours": 0.056, "longest_run": "Our DFT code, LDA relaxation (2 atoms, 8,788 k-points, 4 steps): 12 s on 4 vCPUs (Intel Xeon)"}], "GGAs": [{"method": "AM05", "program": "VASP 6.6.1", "values": {"magnetic order": "none", "net spin moment": 0.0, "spin moment of Ru": 0.0}, "volume_above_measured_percent": -2.4}, {"method": "BLYP", "program": "our DFT code", "values": {"magnetic order": "none", "net spin moment": 0.0, "spin moment of Ru": 0.0}, "volume_above_measured_percent": 7.1, "vCPU_hours": 0.079, "longest_run": "Our DFT code, BLYP single point (4 atoms, 1,024 k-points, spin-polarised, light settings): 20 s on 4 vCPUs (Intel Xeon)"}, {"method": "PBE", "program": "VASP 6.6.1", "values": {"magnetic order": "none", "net spin moment": 0.0, "spin moment of Ru": 0.0}, "volume_above_measured_percent": 1.9}, {"method": "PBE", "program": "our DFT code", "values": {"magnetic order": "none", "net spin moment": 0.0, "spin moment of Ru": 0.0}, "volume_above_measured_percent": 1.8, "vCPU_hours": 0.077, "longest_run": "Our DFT code, PBE single point (4 atoms, 1,024 k-points, spin-polarised, light settings): 18 s on 4 vCPUs (Intel Xeon)"}, {"method": "PBEsol", "program": "our DFT code", "values": {"magnetic order": "none", "net spin moment": 0.0, "spin moment of Ru": 0.0}, "volume_above_measured_percent": -2.0, "vCPU_hours": 0.062, "longest_run": "Our DFT code, PBEsol relaxation (2 atoms, 8,788 k-points, 4 steps): 11 s on 4 vCPUs (Intel Xeon)"}, {"method": "PBEsol", "program": "VASP 6.6.1", "values": {"magnetic order": "none", "net spin moment": 0.0, "spin moment of Ru": 0.0}, "volume_above_measured_percent": -1.9}, {"method": "revPBE", "program": "our DFT code", "values": {"magnetic order": "none", "net spin moment": 0.0, "spin moment of Ru": 0.0}, "volume_above_measured_percent": 3.2, "vCPU_hours": 0.082, "longest_run": "Our DFT code, revPBE single point (4 atoms, 1,024 k-points, spin-polarised, light settings): 18 s on 4 vCPUs (Intel Xeon)"}, {"method": "RPBE", "program": "our DFT code", "values": {"magnetic order": "none", "net spin moment": 0.0, "spin moment of Ru": 0.0}, "volume_above_measured_percent": 3.8, "vCPU_hours": 0.076, "longest_run": "Our DFT code, RPBE single point (4 atoms, 1,024 k-points, spin-polarised, light settings): 19 s on 4 vCPUs (Intel Xeon)"}], "GGAs with dispersion forces": [{"method": "BEEF-vdW", "program": "VASP 6.6.1", "values": {"magnetic order": "none", "net spin moment": 0.0, "spin moment of Ru": 0.0}, "volume_above_measured_percent": 3.1}, {"method": "optB86b-vdW", "program": "VASP 6.6.1", "values": {"magnetic order": "none", "net spin moment": 0.0, "spin moment of Ru": 0.0}, "volume_above_measured_percent": 0.0}, {"method": "optB88-vdW", "program": "VASP 6.6.1", "values": {"magnetic order": "none", "net spin moment": 0.0, "spin moment of Ru": 0.0}, "volume_above_measured_percent": 2.0}, {"method": "PBE+D3", "program": "our DFT code", "values": {"magnetic order": "none", "net spin moment": 0.0, "spin moment of Ru": 0.0}, "volume_above_measured_percent": -1.2, "vCPU_hours": 0.077, "longest_run": "Our DFT code, PBE+D3 single point (4 atoms, 1,024 k-points, spin-polarised, light settings): 18 s on 4 vCPUs (Intel Xeon)"}, {"method": "rev-vdW-DF2", "program": "VASP 6.6.1", "values": {"magnetic order": "none", "net spin moment": 0.0, "spin moment of Ru": 0.0}, "volume_above_measured_percent": 0.4}, {"method": "revPBE+D3", "program": "our DFT code", "values": {"magnetic order": "none", "net spin moment": 0.0, "spin moment of Ru": 0.0}, "volume_above_measured_percent": -2.5, "vCPU_hours": 0.068, "longest_run": "Our DFT code, revPBE+D3 relaxation (2 atoms, 3,456 k-points, 6 steps): 11 s on 4 vCPUs (Intel Xeon)"}, {"method": "rVV10", "program": "VASP 6.6.1", "values": {"magnetic order": "none", "net spin moment": 0.0, "spin moment of Ru": 0.0}, "volume_above_measured_percent": 4.2}, {"method": "vdW-DF-cx", "program": "VASP 6.6.1", "values": {"magnetic order": "none", "net spin moment": 0.0, "spin moment of Ru": 0.0}, "volume_above_measured_percent": -1.3}, {"method": "vdW-DF2", "program": "VASP 6.6.1", "values": {"magnetic order": "none", "net spin moment": 0.0, "spin moment of Ru": 0.0}, "volume_above_measured_percent": 10.8}, {"method": "vdW-DF3-opt2", "program": "VASP 6.6.1", "values": {"magnetic order": "none", "net spin moment": 0.0, "spin moment of Ru": 0.0}, "volume_above_measured_percent": 0.1}], "meta-GGAs": [{"method": "LAK", "program": "VASP 6.6.1", "values": {"magnetic order": "ferromagnetic", "net spin moment": 0.29, "spin moment of Ru": 0.3}, "volume_above_measured_percent": 2.9}, {"method": "MS2", "program": "VASP 6.6.1", "values": {"magnetic order": "none", "net spin moment": 0.0, "spin moment of Ru": 0.0}, "volume_above_measured_percent": -1.9}, {"method": "OFR2", "program": "VASP 6.6.1", "values": {"magnetic order": "none", "net spin moment": 0.0, "spin moment of Ru": 0.0}, "volume_above_measured_percent": -1.8}, {"method": "revTPSS", "program": "VASP 6.6.1", "values": {"magnetic order": "none", "net spin moment": 0.0, "spin moment of Ru": 0.0}, "volume_above_measured_percent": -2.0}, {"method": "r²SCAN", "program": "our DFT code", "values": {"magnetic order": "none", "net spin moment": 0.0, "spin moment of Ru": 0.0}, "volume_above_measured_percent": -1.1, "vCPU_hours": 0.26, "longest_run": "Our DFT code, r²SCAN relaxation (2 atoms, 8,788 k-points, spin-polarised, 4 steps): 70 s on 4 vCPUs (Intel Xeon)"}, {"method": "r²SCAN", "program": "VASP 6.6.1", "values": {"magnetic order": "none", "net spin moment": 0.0, "spin moment of Ru": 0.0}, "volume_above_measured_percent": -1.1}, {"method": "r²SCAN", "program": "ABINIT 10.8.3", "values": {"magnetic order": "none", "net spin moment": 0.0, "spin moment of Ru": 0.0}, "volume_above_measured_percent": -0.8}, {"method": "r²SCAN+D3", "program": "our DFT code", "values": {"magnetic order": "none", "net spin moment": 0.0, "spin moment of Ru": 0.0}, "volume_above_measured_percent": -2.4, "vCPU_hours": 0.29, "longest_run": "Our DFT code, r²SCAN+D3 relaxation (2 atoms, 8,788 k-points, spin-polarised, 4 steps): 57 s on 4 vCPUs (Intel Xeon)"}, {"method": "r²SCAN+D4", "program": "our DFT code", "values": {"magnetic order": "none", "net spin moment": 0.0, "spin moment of Ru": 0.0}, "volume_above_measured_percent": -2.0, "vCPU_hours": 0.23, "longest_run": "Our DFT code, r²SCAN+D4 relaxation (2 atoms, 8,788 k-points, spin-polarised, 4 steps): 56 s on 4 vCPUs (Intel Xeon)"}, {"method": "r²SCAN+rVV10", "program": "our DFT code", "values": {"magnetic order": "none", "net spin moment": 0.0, "spin moment of Ru": 0.0}, "volume_above_measured_percent": -2.0, "vCPU_hours": 0.25, "longest_run": "Our DFT code, r²SCAN+rVV10 single point (4 atoms, 1,024 k-points, spin-polarised, light settings): 33 s on 4 vCPUs (Intel Xeon)"}, {"method": "r²SCAN-L", "program": "VASP 6.6.1", "values": {"magnetic order": "none", "net spin moment": 0.0, "spin moment of Ru": 0.0}, "volume_above_measured_percent": 0.8}, {"method": "SCAN", "program": "VASP 6.6.1", "values": {"magnetic order": "none", "net spin moment": 0.0, "spin moment of Ru": 0.0}, "volume_above_measured_percent": -2.4}], "hybrid functionals": [{"method": "B3LYP", "program": "our DFT code", "values": {"magnetic order": "none", "net spin moment": 0.0, "spin moment of Ru": 0.0}, "volume_above_measured_percent": 2.9, "vCPU_hours": 1.4, "longest_run": "Our DFT code, B3LYP relaxation (2 atoms, 1,458 k-points, 4 steps): 97 s on 16 vCPUs (AMD EPYC)"}, {"method": "HSE06", "program": "our DFT code", "qualified_as": {"magnetic order": "its energy against the other sort of order wasn't established"}, "values": {"magnetic order": "ferromagnetic", "net spin moment": 0.23, "spin moment of Ru": 0.22}, "volume_above_measured_percent": -1.7, "vCPU_hours": 3.9, "longest_run": "Our DFT code, HSE06 relaxation (2 atoms, 1,458 k-points, spin-polarised, 4 steps): 9.0 min on 16 vCPUs (AMD EPYC)"}, {"method": "HSE06", "program": "VASP 6.6.1", "values": {"magnetic order": "none", "net spin moment": 0.0, "spin moment of Ru": 0.0}, "volume_above_measured_percent": -1.8}, {"method": "HSE06+D3", "program": "our DFT code", "qualified_as": {"magnetic order": "its energy against the other sort of order wasn't established"}, "values": {"magnetic order": "ferromagnetic", "net spin moment": 0.22, "spin moment of Ru": 0.21}, "volume_above_measured_percent": -5.2, "vCPU_hours": 1.9, "longest_run": "Our DFT code, HSE06+D3 relaxation (2 atoms, 1,458 k-points, spin-polarised, 5 steps): 3.2 min on 16 vCPUs (AMD EPYC)"}, {"method": "HSEsol", "program": "our DFT code", "qualified_as": {"magnetic order": "its energy against the other sort of order wasn't established"}, "values": {"magnetic order": "ferromagnetic", "net spin moment": 0.23, "spin moment of Ru": 0.22}, "volume_above_measured_percent": -3.9, "vCPU_hours": 2.3, "longest_run": "Our DFT code, HSEsol relaxation (2 atoms, 1,458 k-points, spin-polarised, 5 steps): 3.1 min on 16 vCPUs (AMD EPYC)"}, {"method": "PBE0", "program": "our DFT code", "values": {"magnetic order": "none", "net spin moment": 0.0, "spin moment of Ru": 0.0}, "volume_above_measured_percent": -1.6, "vCPU_hours": 2.3, "longest_run": "Our DFT code, PBE0 single point (2 atoms, 1,458 k-points, spin-polarised): 3.2 min on 16 vCPUs (AMD EPYC)"}, {"method": "r²SCAN0", "program": "our DFT code", "qualified_as": {"magnetic order": "its energy against the other sort of order wasn't established"}, "values": {"magnetic order": "ferromagnetic", "net spin moment": 0.22, "spin moment of Ru": 0.22}, "volume_above_measured_percent": -3.3, "vCPU_hours": 3.4, "longest_run": "Our DFT code, r²SCAN0 relaxation (2 atoms, 1,458 k-points, spin-polarised, 5 steps): 5.2 min on 16 vCPUs (AMD EPYC)"}, {"method": "r²SCANh", "program": "our DFT code", "qualified_as": {"magnetic order": "its energy against the other sort of order wasn't established"}, "values": {"magnetic order": "ferromagnetic", "net spin moment": 0.36, "spin moment of Ru": 0.34}, "volume_above_measured_percent": -2.0, "vCPU_hours": 4.0, "longest_run": "Our DFT code, r²SCANh relaxation (2 atoms, 1,458 k-points, spin-polarised, 4 steps): 8.6 min on 16 vCPUs (AMD EPYC)"}]}}